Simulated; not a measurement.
{"formula": "AgMnSnSe4", "space_group": "Imma", "property": "magnetic moments under pressure", "method": {"name": "r²SCAN, from cells of slightly less and more volume with the shape and atoms relaxed, at 0 K", "program": "dft", "known_error": "In our tests of r²SCAN on three strongly magnetic metals, the net moment's fall with pressure was within 12% of the measured one in two of them, but three times too small in YFe₂, and in 29 crystals whose d ln m/d ln V was 1 or more, another meta-GGA found no magnetic order in half, and typically differed by a factor of two in the rest."}, "notes": ["The values leave out spin–orbit coupling.", "The remaining notes are on the crystal's structure and ground state.", "Without a U, r²SCAN can turn an insulating sulfide or selenide with moments into a metal, as r²SCAN did GaV₄S₈ in our tests, though most such metals had no gap in HSE06 either.", "r²SCAN can give a metal moments that are too large, or that the real one lacks, and can choose the wrong order."], "values": {"log_moment_slope_with_log_volume": 0.55, "hydrostatic_bulk_modulus_GPa": 59.4}, "structure": {"cell": {"a": 7.796, "b": 8.001, "c": 10.918}, "sites": [["Ag", "4e", 0, 0.25, 0.6419], ["Mn", "4c", 0.25, 0.25, 0.25], ["Sn", "4a", 0, 0, 0], ["Se", "8h", 0, 0.0304, 0.2452], ["Se", "8i", 0.2399, 0.25, 0.0118]], "relaxed_in": "r²SCAN", "starting_structure": "a calculated one from the Alexandria database"}, "ground_state": {"method": "r²SCAN", "program": "dft", "energy_above_hull_meV_per_atom": 10, "magnetic_order": "ferromagnetic"}, "notes_on_the_results": {"notes": ["With 2% less and more volume (steps of 0.02 in ln V), and the shape and atoms relaxed, in the same magnetic order, the pressure changes by +1.24 and −1.14 GPa, which is a bulk modulus of 59.4 GPa. Each 1% of volume changes a by 0.39%, b by 0.19% and c by 0.42%.", "The integral of the spin density's size, which is 0.67 μB per atom, changes by −1.12% when squeezed and by +1.09% when stretched, so d ln m/d ln V is 0.55. The net moment changes by −0.012 and +0.005 μB per formula unit."]}, "run_times": {"this_property": ["r²SCAN relaxation in a fixed cell, 8 runs (14 atoms, 288 k-points, spin-polarised): from 35 s (1 step) to 67 s (4 steps) on 16 vCPUs (AMD EPYC), summing to 6.8 min."]}}